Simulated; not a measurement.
{"formula": "KUTaS6", "space_group": "P312", "property": "Bader charges", "method": {"name": "r²SCAN+rVV10, with Bader's analysis of the density", "program": "our DFT code", "known_error": "In our tests on over 100 crystals, our DFT code's and VASP's mean charges of an element differed by 0.01 e in the median, and by about 0.3 e at most, in perchlorates, where our DFT code's match a calculation with all the electrons."}, "notes": ["A Bader charge is not an oxidation state: in a salt it's usually smaller, and in an alloy it also counts how the atoms share the space.", "Our own script averages the atoms' charges, and gives any maximum of the density on a bond between two like atoms of a non-metal or metalloid to those atoms.", "The values leave out spin–orbit coupling.", "The remaining notes are on the crystal's structure and ground state.", "The gap in r²SCAN+rVV10 is typically 20 to 30% too narrow, by our tests.", "With spin–orbit coupling a gap in r²SCAN+rVV10 is usually too narrow, so it needn't be nearer the real one than the gap without."], "values": {"mean_charges_e": {"K": 0.85, "U": 2.18, "Ta": 2.23, "S": -0.88}, "mean_basin_volumes_Å3": {"K": 21.3, "U": 17.4, "Ta": 11.9, "S": 32.3}}, "structure": {"cell": {"a": 6.481, "c": 6.747}, "sites": [["K", "1a", 0, 0, 0], ["U", "1d", "1/3", "2/3", 0.5], ["Ta", "1f", "2/3", "1/3", 0.5], ["S", "6l", 0.3883, 0.012, 0.2847]], "relaxed_in": "r²SCAN+rVV10", "starting_structure": "a calculated one from the Alexandria database"}, "ground_state": {"method": "r²SCAN+rVV10", "program": "our DFT code", "energy_above_hull_meV_per_atom": 92, "magnetic_order": "none"}, "run_times": {"this_property": ["Our DFT code, r²SCAN+rVV10 single point with Bader charges (9 atoms, 192 k-points): 21 s on 4 vCPUs (AMD EPYC)."]}}